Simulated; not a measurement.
{"formula": "Co(SO4)F", "space_group": "P-1", "property": "electric field gradients and quadrupole couplings", "method": {"name": "r²SCAN+U (U = 2.3 eV on Co)", "program": "dft", "known_error": "In our tests on 74 crystals, none a known magnet or with a U, 83 quadrupole couplings lay typically 10% from the measured ones, but small ones can be far off, and in four salts with nearly degenerate d orbitals Fe's Mössbauer splittings were mostly 1.6 to 3 times too large."}, "notes": ["The gradients are for atoms at rest. Vzz is the tensor's principal value of largest size. A coupling is the size of eQVzz/h, for the isotope's tabulated quadrupole moment Q (Stone, IAEA, INDC(NDS)-0833, 2021). A site's number counts its element's sites in the structure's order.", "The gradients are those of the magnetic state, whose order, uneven filling of the orbitals or slight distortion can give a site a gradient or an asymmetry that the structure's symmetry forbids. Where it makes a site's atoms differ, the largest is given. An NQR line leaves out the hyperfine field of that order, which would split it.", "The remaining notes are on the crystal's structure and ground state.", "In our tests on oxides, the gap in r²SCAN with a U missed measured ones by 0.5 eV on average, and was about as often too wide as too narrow.", "r²SCAN+U can choose the wrong magnetic order, or give one to a crystal that really has none."], "caution": "The crystal's structure or ground state is in some doubt; see the notes after the results.", "structure": {"cell": {"a": 5.144, "b": 5.161, "c": 7.474, "alpha": 66.29, "beta": 67.67, "gamma": 81.61}, "sites": [["Co", "1a", 0, 0, 0], ["Co", "1g", 0, 0.5, 0.5], ["S", "2i", 0.3328, 0.0806, 0.2503], ["O", "2i", 0.2647, 0.2184, 0.4002], ["O", "2i", 0.1299, 0.1756, 0.1382], ["O", "2i", 0.3814, 0.8361, 0.9018], ["O", "2i", 0.3176, 0.7691, 0.3615], ["F", "2i", 0.0823, 0.3375, 0.749]], "relaxed_in": "r²SCAN+U (U = 2.3 eV on Co)", "starting_structure": "a calculated one from the Open Quantum Materials Database"}, "values": {"sites": {"Co1": {"Vzz_1e21_V_per_m2": 17.5, "asymmetry": 0.5, "Vzz_axis": "at 60° to its shortest bond (to F)", "isotope": "59Co", "quadrupole_coupling_size_MHz": 178, "highest_NQR_line_MHz": 37.1}, "Co2": {"Vzz_1e21_V_per_m2": 17.8, "asymmetry": 0.71, "Vzz_axis": "at 41° to its shortest bond (to F)", "isotope": "59Co", "quadrupole_coupling_size_MHz": 181, "highest_NQR_line_MHz": 36.6}, "S": {"Vzz_1e21_V_per_m2": 1.37, "asymmetry": 0.49, "isotope": "33S", "quadrupole_coupling_size_MHz": 2.3, "highest_NQR_line_MHz": 1.19}, "O1": {"Vzz_1e21_V_per_m2": 14.1, "asymmetry": 0.2, "isotope": "17O", "quadrupole_coupling_size_MHz": 8.74, "highest_NQR_line_MHz": 2.6}, "O2": {"Vzz_1e21_V_per_m2": 13.6, "asymmetry": 0.28, "isotope": "17O", "quadrupole_coupling_size_MHz": 8.42, "highest_NQR_line_MHz": 2.49}, "O3": {"Vzz_1e21_V_per_m2": 14.1, "asymmetry": 0.15, "isotope": "17O", "quadrupole_coupling_size_MHz": 8.73, "highest_NQR_line_MHz": 2.61}, "O4": {"Vzz_1e21_V_per_m2": 13.6, "asymmetry": 0.28, "isotope": "17O", "quadrupole_coupling_size_MHz": 8.42, "highest_NQR_line_MHz": 2.49}, "F": {"Vzz_1e21_V_per_m2": 12.9, "asymmetry": 0.5}}}, "ground_state": {"method": "r²SCAN+U", "program": "dft", "energy_above_hull_meV_per_atom": 32, "magnetic_order": "antiferromagnetic", "kind_of_order_is_decided_in_this_method": false}, "notes_on_the_results": {"notes": ["By Löwdin's projections, Co1's d orbitals hold 6.77 electrons, and dxy + dx²−y² − (dxz + dyz)/2 − dz² is +0.65, with z along the axis of Vzz; Co2's d orbitals hold 6.76 electrons, and dxy + dx²−y² − (dxz + dyz)/2 − dz² is +0.65, with z along the axis of Vzz. These counts move charge from anions to cations, so they compare only between sites with like neighbours, and to about 0.03 electron. A positive imbalance makes Vzz more positive, but uneven p orbitals, which aren't counted, often outweigh it.", "The remaining notes are on the crystal's structure and ground state.", "The crystal's relaxation moved far from the starting structure.", "The crystal's structure is within 0.1 Å of space group C2/c.", "The electrons with a U may settle in several states, and this is the lowest that a search found in this cell."]}, "run_times": {"this_property": ["r²SCAN+U single point with electric field gradients (28 atoms, 120 k-points, spin-polarised): 39 s on 16 vCPUs (AMD EPYC).", "r²SCAN+U single point (28 atoms, 120 k-points, spin-polarised): 63 s on 16 vCPUs (AMD EPYC).", "Together these used 27 vCPU-minutes."]}}